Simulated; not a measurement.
{"formula": "Ta2CrRu5B2", "space_group": "P4/mbm", "property": "magnetic moments under pressure", "method": {"name": "r²SCAN, from cells of slightly less and more volume with the shape and atoms relaxed, at 0 K", "program": "dft", "known_error": "In our tests of r²SCAN on three strongly magnetic metals, the net moment's fall with pressure was within 12% of the measured one in two of them, but three times too small in YFe₂, and in 29 crystals whose d ln m/d ln V was 1 or more, another meta-GGA found no magnetic order in half, and typically differed by a factor of two in the rest."}, "notes": ["The values leave out spin–orbit coupling.", "The remaining notes are on the crystal's structure and ground state.", "r²SCAN can give a metal moments that are too large, or that the real one lacks, and can choose the wrong order."], "values": {"log_moment_slope_with_log_volume": 2.67, "hydrostatic_bulk_modulus_GPa": 285}, "structure": {"cell": {"a": 9.248, "c": 2.968}, "sites": [["Ta", "4g", 0.1773, 0.6773, 0], ["Cr", "2a", 0, 0, 0], ["Ru", "2c", 0, 0.5, 0.5], ["Ru", "8j", 0.0709, 0.2149, 0.5], ["B", "4g", 0.3762, 0.8762, 0]], "relaxed_in": "r²SCAN", "starting_structure": "a guess, made by putting other elements into another crystal's structure, and relaxing or resizing it with learned potentials"}, "ground_state": {"method": "r²SCAN", "program": "dft", "energy_above_hull_meV_per_atom": 0, "magnetic_order": "ferromagnetic"}, "notes_on_the_results": {"notes": ["With 2% less and more volume (steps of 0.02 in ln V), and the shape and atoms relaxed, in the same magnetic order, the pressure changes by +5.98 and −5.42 GPa, which is a bulk modulus of 285 GPa. Each 1% of volume changes a by 0.31% and c by 0.38%.", "The integral of the spin density's size, which is 0.29 μB per atom, changes by −5.29% when squeezed and by +5.37% when stretched, so d ln m/d ln V is 2.67. The net moment changes by −0.050 and +0.061 μB per formula unit."]}, "run_times": {"this_property": ["r²SCAN relaxation in a fixed cell, 5 runs (20 atoms, 352 k-points, spin-polarised): from 43 s to 72 s (both of those: 2 steps) on 16 vCPUs (Intel Xeon), summing to 4.8 min."]}}